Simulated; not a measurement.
{"formula": "FePS3", "space_group": "P-1", "property": "magnetic ground state among collinear orders", "method": {"name": "r²SCAN+rVV10", "program": "dft", "known_error": "On insulators without a U in our tests, it told rightly whether a magnet has a net moment or is an antiferromagnet in 124 of 135, missed measured ordered moments by 0.4 μB on average, and gave an order to 9 of 22 that really have none."}, "notes": ["The moments are spins alone, and a site's is that within a sphere whose radius is about 0.4 of its atom's shortest bond.", "A label such as S3 counts that element's sites, in the structure's order.", "r²SCAN's large moments can open a gap in a chalcogenide or pnictide of Fe, Co or Ni that is really a metal, as FeSe is, though a real gap may also be over twice as wide."], "caution": "Some of these results are doubtful; see the notes after them.", "structure": {"cell": {"a": 5.841, "b": 5.86, "c": 6.719, "alpha": 72.43, "beta": 82.34, "gamma": 61.43}, "sites": [["Fe", "2i", 0.1376, 0.1348, 0.4997], ["P", "2i", 0.4894, 0.4521, 0.6705], ["S", "2i", 0.1532, 0.4265, 0.7379], ["S", "2i", 0.1791, 0.9086, 0.2397], ["S", "2i", 0.4939, 0.7641, 0.7386]], "relaxed_in": "r²SCAN+rVV10", "starting_structure": "a measured one from the Crystallography Open Database"}, "values": {"magnetic_order": "antiferromagnetic", "kind_of_order_is_decided_in_this_method": true, "net_moment_μB_per_formula_unit": 0.0, "site_moments_μB": {"Fe": [3.43, -3.43], "S3": [0.05, -0.05], "S2": [0.08, -0.08]}, "list_of_orders_from_another_structure_or_filling": [{"order": "spins opposed in half of the Fe–Fe pairs at 3.35 Å, none at 3.52 Å, half at 6.66 Å, all at 6.69 Å and all at 6.73 Å", "energy_meV_per_magnetic_atom": -59}, {"order": "the ground state's order (spins opposed in half of the Fe–Fe pairs at 3.35 Å, none at 3.52 Å, half at 6.66 Å, none at 6.69 Å and all at 6.73 Å)", "energy_meV_per_magnetic_atom": -59}, {"order": "spins opposed in none of the Fe–Fe pairs at 3.35 Å, all at 3.52 Å, all at 6.66 Å, all at 6.69 Å and all at 6.73 Å", "energy_meV_per_magnetic_atom": -43}, {"order": "spins opposed in half of the Fe–Fe pairs at 3.35 Å, all at 3.52 Å, half at 6.66 Å, none at 6.69 Å and none at 6.73 Å", "energy_meV_per_magnetic_atom": -21}, {"order": "spins opposed in all of the Fe–Fe pairs at 3.35 Å, all at 3.52 Å, all at 6.66 Å, none at 6.69 Å and all at 6.73 Å", "energy_meV_per_magnetic_atom": -18.0}, {"order": "parallel spins", "energy_meV_per_magnetic_atom": 0}]}, "ground_state": {"method": "r²SCAN+rVV10", "program": "dft", "energy_above_hull_meV_per_atom": 9}, "notes_on_the_results": {"notes": ["By their coarse meshes of k-points, the list's energies can be several meV off.", "The runs in the list of orders had another structure, spin state or filling of the orbitals than the ground state, so their energies don't measure the coupling of its spins.", "The crystal's relaxation began in space group C2/m with 10 atoms in the primitive cell, and didn't keep that symmetry.", "Spins are parallel out to 3.74 Å, and opposed in all of the Fe–Fe pairs at 3.79 Å. The spins form (010) layers 1.3 to 3.6 Å apart, two up and two down.", "This is the lowest state found from 13 collinear starts. The list's distances and energies, per Fe, are from rougher runs with fewer k-points, on the structure to which parallel spins first relaxed. With the two compared states relaxed and with the full k-points, this state lies 36 meV per Fe below parallel spins. The order that is lowest in the list has no final run to set against this one, so the pattern of the opposed spins is in doubt. The list leaves out further states, from −19.9 up. In the list, the states at −43 and 0 are metals.", "Parallel spins gain 22 meV per Fe by a distortion that changes the crystal's symmetry, to which an opposed order led, and the comparison allows for that."]}}